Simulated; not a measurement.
{"formula": "BaY4Si5O17", "space_group": "P2_1/m", "property": "infrared spectrum", "method": {"name": "r²SCAN, from the harmonic vibrations at Γ and the Born charges", "program": "dft", "known_error": "In our tests of r²SCAN on 200 measured infrared and Raman lines of 41 crystals, half of the frequencies were within 1.6% and nine in ten within 7%, soft ones worst, but no intensity was compared with a measurement."}, "notes": ["By symmetry, the optical modes are 41Ag + 37Bg, seen in Raman spectra alone; and 39Au + 42Bu, seen in infrared spectra alone.", "Only a few kinds of bond are examined in naming a mode's motion, so it may also stretch others.", "The lines are at their harmonic, transverse frequencies. Stability away from Γ wasn't calculated. Intensities are areas, averaged over directions and for a mole of the formula as it's written. A relative one has the largest as 100, and is null where symmetry forbids the line. Brackets give the direction of the field that is absorbed. Only the main shares of the kinetic energy are given.", "The remaining notes are on the crystal's structure and ground state.", "The gap in r²SCAN is typically 20 to 30% too narrow, by our tests."], "values": {"infrared_active_lines": 81, "strongest_line_cm-1": 893, "its_intensity_km_per_mol": 3142, "total_intensity_km_per_mol": 21881, "highest_polar_longitudinal_frequency_cm-1": 1137, "lines": [{"frequency_cm-1": 32, "symmetry": "Au (∥ b)", "relative_intensity": 0, "raman_active": false, "kinetic_energy": "O 40%, Y 37%, Si 15%"}, {"frequency_cm-1": 53, "symmetry": "Ag", "relative_intensity": null, "raman_active": true, "kinetic_energy": "Ba 38%, Y 29%, O 21%"}, {"frequency_cm-1": 62, "symmetry": "Au (∥ b)", "relative_intensity": 0, "raman_active": false, "kinetic_energy": "O 45%, Y 41%"}, {"frequency_cm-1": 71, "symmetry": "Ag", "relative_intensity": null, "raman_active": true, "kinetic_energy": "Ba 59%, Y 21%"}, {"frequency_cm-1": 71, "symmetry": "Bu (⊥ b)", "relative_intensity": 0, "raman_active": false, "kinetic_energy": "O 63%"}, {"frequency_cm-1": 71, "symmetry": "Au (∥ b)", "relative_intensity": 0, "raman_active": false, "kinetic_energy": "O 44%, Y 44%"}, {"frequency_cm-1": 80, "symmetry": "Bg", "relative_intensity": null, "raman_active": true, "kinetic_energy": "Ba 54%, Y 26%, O 16%"}, {"frequency_cm-1": 89, "symmetry": "Bg", "relative_intensity": null, "raman_active": true, "kinetic_energy": "Y 66%, Ba 16%"}, {"frequency_cm-1": 90, "symmetry": "Bu (⊥ b)", "relative_intensity": 0, "raman_active": false, "kinetic_energy": "Y 40%, O 28%, Ba 26%"}, {"frequency_cm-1": 91, "symmetry": "Bu (⊥ b)", "relative_intensity": 1, "raman_active": false, "kinetic_energy": "Ba 56%, O 27%"}, {"frequency_cm-1": 92, "symmetry": "Au (∥ b)", "relative_intensity": 3, "raman_active": false, "kinetic_energy": "Ba 47%, O 31%, Y 15%"}, {"frequency_cm-1": 97, "symmetry": "Au (∥ b)", "relative_intensity": 0, "raman_active": false, "kinetic_energy": "O 48%, Y 31%"}, {"frequency_cm-1": 100, "symmetry": "Bg", "relative_intensity": null, "raman_active": true, "kinetic_energy": "Y 35%, O 32%, Ba 21%"}, {"frequency_cm-1": 101, "symmetry": "Ag", "relative_intensity": null, "raman_active": true, "kinetic_energy": "Ba 47%, Y 32%, O 16%"}, {"frequency_cm-1": 102, "symmetry": "Bu (⊥ b)", "relative_intensity": 2, "raman_active": false, "kinetic_energy": "Y 37%, O 31%, Ba 23%"}, {"frequency_cm-1": 111, "symmetry": "Ag", "relative_intensity": null, "raman_active": true, "kinetic_energy": "Y 51%, Ba 25%, O 17%"}, {"frequency_cm-1": 112, "symmetry": "Bu (⊥ b)", "relative_intensity": 0, "raman_active": false, "kinetic_energy": "Ba 37%, Y 32%, O 26%"}, {"frequency_cm-1": 123, "symmetry": "Ag", "relative_intensity": null, "raman_active": true, "kinetic_energy": "Y 39%, O 29%, Ba 24%"}, {"frequency_cm-1": 123, "symmetry": "Bg", "relative_intensity": null, "raman_active": true, "kinetic_energy": "Y 71%, O 23%"}, {"frequency_cm-1": 124, "symmetry": "Bu (⊥ b)", "relative_intensity": 0, "raman_active": false, "kinetic_energy": "O 48%, Y 27%, Si 17%"}, {"frequency_cm-1": 127, "symmetry": "Bg", "relative_intensity": null, "raman_active": true, "kinetic_energy": "O 69%, Y 24%", "motion": "bends Si₃O₁₀ groups"}, {"frequency_cm-1": 129, "symmetry": "Au (∥ b)", "relative_intensity": 0, "raman_active": false, "kinetic_energy": "O 58%, Y 29%"}, {"frequency_cm-1": 137, "symmetry": "Au (∥ b)", "relative_intensity": 0, "raman_active": false, "kinetic_energy": "O 64%, Y 31%"}, {"frequency_cm-1": 145, "symmetry": "Ag", "relative_intensity": null, "raman_active": true, "kinetic_energy": "O 59%, Y 25%, Si 15%"}, {"frequency_cm-1": 150, "symmetry": "Au (∥ b)", "relative_intensity": 0, "raman_active": false, "kinetic_energy": "Y 52%, O 31%"}, {"frequency_cm-1": 151, "symmetry": "Bu (⊥ b)", "relative_intensity": 0, "raman_active": false, "kinetic_energy": "O 71%, Y 23%"}, {"frequency_cm-1": 153, "symmetry": "Ag", "relative_intensity": null, "raman_active": true, "kinetic_energy": "O 62%, Y 22%"}, {"frequency_cm-1": 153, "symmetry": "Bg", "relative_intensity": null, "raman_active": true, "kinetic_energy": "Y 49%, O 40%"}, {"frequency_cm-1": 162, "symmetry": "Bg", "relative_intensity": null, "raman_active": true, "kinetic_energy": "O 55%, Y 30%"}, {"frequency_cm-1": 165, "symmetry": "Bu (⊥ b)", "relative_intensity": 2, "raman_active": false, "kinetic_energy": "O 73%, Y 21%"}, {"frequency_cm-1": 174, "symmetry": "Bg", "relative_intensity": null, "raman_active": true, "kinetic_energy": "O 56%, Y 32%"}, {"frequency_cm-1": 177, "symmetry": "Au (∥ b)", "relative_intensity": 0, "raman_active": false, "kinetic_energy": "O 79%"}, {"frequency_cm-1": 179, "symmetry": "Ag", "relative_intensity": null, "raman_active": true, "kinetic_energy": "Y 51%, O 45%"}, {"frequency_cm-1": 181, "symmetry": "Au (∥ b)", "relative_intensity": 0, "raman_active": false, "kinetic_energy": "O 53%, Y 24%, Si 22%"}, {"frequency_cm-1": 182, "symmetry": "Bu (⊥ b)", "relative_intensity": 5, "raman_active": false, "kinetic_energy": "O 65%, Y 30%"}, {"frequency_cm-1": 187, "symmetry": "Bu (⊥ b)", "relative_intensity": 1, "raman_active": false, "kinetic_energy": "O 55%, Si 26%, Y 18%"}, {"frequency_cm-1": 191, "symmetry": "Ag", "relative_intensity": null, "raman_active": true, "kinetic_energy": "O 55%, Y 37%"}, {"frequency_cm-1": 199, "symmetry": "Au (∥ b)", "relative_intensity": 0, "raman_active": false, "kinetic_energy": "O 78%, Y 18%"}, {"frequency_cm-1": 200, "symmetry": "Bg", "relative_intensity": null, "raman_active": true, "kinetic_energy": "O 42%, Y 39%, Si 18%"}, {"frequency_cm-1": 202, "symmetry": "Ag", "relative_intensity": null, "raman_active": true, "kinetic_energy": "O 64%, Y 22%"}, {"frequency_cm-1": 205, "symmetry": "Bu (⊥ b)", "relative_intensity": 9, "raman_active": false, "kinetic_energy": "Y 49%, O 40%"}, {"frequency_cm-1": 206, "symmetry": "Au (∥ b)", "relative_intensity": 9, "raman_active": false, "kinetic_energy": "Y 58%, O 33%"}, {"frequency_cm-1": 207, "symmetry": "Bg", "relative_intensity": null, "raman_active": true, "kinetic_energy": "O 62%, Y 30%"}, {"frequency_cm-1": 209, "symmetry": "Bg", "relative_intensity": null, "raman_active": true, "kinetic_energy": "O 44%, Y 42%"}, {"frequency_cm-1": 215, "symmetry": "Ag", "relative_intensity": null, "raman_active": true, "kinetic_energy": "Y 58%, O 35%"}, {"frequency_cm-1": 216, "symmetry": "Bu (⊥ b)", "relative_intensity": 2, "raman_active": false, "kinetic_energy": "O 65%, Y 23%"}, {"frequency_cm-1": 226, "symmetry": "Ag", "relative_intensity": null, "raman_active": true, "kinetic_energy": "O 63%, Y 31%", "motion": "bends Si₃O₁₀ groups"}, {"frequency_cm-1": 227, "symmetry": "Bu (⊥ b)", "relative_intensity": 4, "raman_active": false, "kinetic_energy": "O 80%", "motion": "bends Si₃O₁₀ groups"}, {"frequency_cm-1": 232, "symmetry": "Au (∥ b)", "relative_intensity": 11, "raman_active": false, "kinetic_energy": "O 50%, Y 37%"}, {"frequency_cm-1": 235, "symmetry": "Ag", "relative_intensity": null, "raman_active": true, "kinetic_energy": "O 49%, Y 40%"}, {"frequency_cm-1": 245, "symmetry": "Au (∥ b)", "relative_intensity": 0, "raman_active": false, "kinetic_energy": "O 58%, Y 23%, Si 19%"}, {"frequency_cm-1": 252, "symmetry": "Bu (⊥ b)", "relative_intensity": 4, "raman_active": false, "kinetic_energy": "O 56%, Y 29%"}, {"frequency_cm-1": 256, "symmetry": "Bg", "relative_intensity": null, "raman_active": true, "kinetic_energy": "Y 47%, O 42%"}, {"frequency_cm-1": 261, "symmetry": "Ag", "relative_intensity": null, "raman_active": true, "kinetic_energy": "O 51%, Y 40%"}, {"frequency_cm-1": 262, "symmetry": "Au (∥ b)", "relative_intensity": 4, "raman_active": false, "kinetic_energy": "O 68%, Y 21%"}, {"frequency_cm-1": 266, "symmetry": "Bu (⊥ b)", "relative_intensity": 11, "raman_active": false, "kinetic_energy": "O 48%, Y 37%"}, {"frequency_cm-1": 274, "symmetry": "Bg", "relative_intensity": null, "raman_active": true, "kinetic_energy": "O 67%, Y 18%", "motion": "bends Si₃O₁₀ groups"}, {"frequency_cm-1": 275, "symmetry": "Au (∥ b)", "relative_intensity": 0, "raman_active": false, "kinetic_energy": "O 66%, Y 18%, Si 16%"}, {"frequency_cm-1": 277, "symmetry": "Bg", "relative_intensity": null, "raman_active": true, "kinetic_energy": "O 71%, Y 23%"}, {"frequency_cm-1": 284, "symmetry": "Ag", "relative_intensity": null, "raman_active": true, "kinetic_energy": "O 63%, Y 31%"}, {"frequency_cm-1": 286, "symmetry": "Bu (⊥ b)", "relative_intensity": 33, "raman_active": false, "kinetic_energy": "O 63%, Y 32%"}, {"frequency_cm-1": 297, "symmetry": "Ag", "relative_intensity": null, "raman_active": true, "kinetic_energy": "O 77%, Si 18%", "motion": "bends Si₃O₁₀ groups"}, {"frequency_cm-1": 302, "symmetry": "Bu (⊥ b)", "relative_intensity": 6, "raman_active": false, "kinetic_energy": "O 68%, Si 18%", "motion": "bends Si₃O₁₀ groups"}, {"frequency_cm-1": 307, "symmetry": "Bg", "relative_intensity": null, "raman_active": true, "kinetic_energy": "O 84%"}, {"frequency_cm-1": 313, "symmetry": "Ag", "relative_intensity": null, "raman_active": true, "kinetic_energy": "O 89%", "motion": "bends Si₂O₇ groups"}, {"frequency_cm-1": 315, "symmetry": "Au (∥ b)", "relative_intensity": 9, "raman_active": false, "kinetic_energy": "O 69%, Y 23%", "motion": "stretches Y–O"}, {"frequency_cm-1": 320, "symmetry": "Ag", "relative_intensity": null, "raman_active": true, "kinetic_energy": "O 67%, Y 18%", "motion": "stretches Y–O"}, {"frequency_cm-1": 322, "symmetry": "Bg", "relative_intensity": null, "raman_active": true, "kinetic_energy": "O 75%"}, {"frequency_cm-1": 328, "symmetry": "Bu (⊥ b)", "relative_intensity": 15, "raman_active": false, "kinetic_energy": "O 62%, Y 19%, Si 19%"}, {"frequency_cm-1": 331, "symmetry": "Bg", "relative_intensity": null, "raman_active": true, "kinetic_energy": "O 81%", "motion": "bends Si₂O₇ groups"}, {"frequency_cm-1": 336, "symmetry": "Au (∥ b)", "relative_intensity": 3, "raman_active": false, "kinetic_energy": "O 85%", "motion": "bends Si₃O₁₀ groups"}, {"frequency_cm-1": 340, "symmetry": "Ag", "relative_intensity": null, "raman_active": true, "kinetic_energy": "O 79%, Si 17%", "motion": "bends Si₂O₇ groups"}, {"frequency_cm-1": 342, "symmetry": "Au (∥ b)", "relative_intensity": 0, "raman_active": false, "kinetic_energy": "O 84%", "motion": "stretches Y–O"}, {"frequency_cm-1": 346, "symmetry": "Bu (⊥ b)", "relative_intensity": 13, "raman_active": false, "kinetic_energy": "O 73%", "motion": "stretches Y–O"}, {"frequency_cm-1": 347, "symmetry": "Bg", "relative_intensity": null, "raman_active": true, "kinetic_energy": "O 84%"}, {"frequency_cm-1": 353, "symmetry": "Bg", "relative_intensity": null, "raman_active": true, "kinetic_energy": "O 82%", "motion": "stretches Y–O"}, {"frequency_cm-1": 355, "symmetry": "Ag", "relative_intensity": null, "raman_active": true, "kinetic_energy": "O 75%", "motion": "stretches Y–O"}, {"frequency_cm-1": 364, "symmetry": "Bu (⊥ b)", "relative_intensity": 0, "raman_active": false, "kinetic_energy": "O 89%", "motion": "bends Si₂O₇ groups"}, {"frequency_cm-1": 370, "symmetry": "Au (∥ b)", "relative_intensity": 1, "raman_active": false, "kinetic_energy": "O 91%", "motion": "bends Si₂O₇ groups"}, {"frequency_cm-1": 370, "symmetry": "Ag", "relative_intensity": null, "raman_active": true, "kinetic_energy": "O 85%", "motion": "bends Si₃O₁₀ groups"}, {"frequency_cm-1": 371, "symmetry": "Bu (⊥ b)", "relative_intensity": 5, "raman_active": false, "kinetic_energy": "O 83%", "motion": "bends Si₃O₁₀ groups"}, {"frequency_cm-1": 389, "symmetry": "Au (∥ b)", "relative_intensity": 0, "raman_active": false, "kinetic_energy": "O 94%", "motion": "bends Si₃O₁₀ groups"}, {"frequency_cm-1": 391, "symmetry": "Bg", "relative_intensity": null, "raman_active": true, "kinetic_energy": "O 95%", "motion": "bends Si₃O₁₀ groups"}, {"frequency_cm-1": 397, "symmetry": "Ag", "relative_intensity": null, "raman_active": true, "kinetic_energy": "O 90%", "motion": "bends Si₃O₁₀ groups"}, {"frequency_cm-1": 404, "symmetry": "Bu (⊥ b)", "relative_intensity": 0, "raman_active": false, "kinetic_energy": "O 88%", "motion": "bends Si₃O₁₀ groups"}, {"frequency_cm-1": 407, "symmetry": "Ag", "relative_intensity": null, "raman_active": true, "kinetic_energy": "O 80%, Si 17%", "motion": "bends Si₃O₁₀ groups"}, {"frequency_cm-1": 418, "symmetry": "Bu (⊥ b)", "relative_intensity": 2, "raman_active": false, "kinetic_energy": "O 77%", "motion": "stretches Y–O"}, {"frequency_cm-1": 422, "symmetry": "Au (∥ b)", "relative_intensity": 0, "raman_active": false, "kinetic_energy": "O 90%", "motion": "bends Si₂O₇ groups"}, {"frequency_cm-1": 424, "symmetry": "Bg", "relative_intensity": null, "raman_active": true, "kinetic_energy": "O 92%", "motion": "bends Si₃O₁₀ groups"}, {"frequency_cm-1": 447, "symmetry": "Bg", "relative_intensity": null, "raman_active": true, "kinetic_energy": "O 76%, Si 18%", "motion": "stretches Y–O"}, {"frequency_cm-1": 448, "symmetry": "Bu (⊥ b)", "relative_intensity": 3, "raman_active": false, "kinetic_energy": "O 75%, Si 23%"}, {"frequency_cm-1": 455, "symmetry": "Au (∥ b)", "relative_intensity": 1, "raman_active": false, "kinetic_energy": "O 67%, Si 28%", "motion": "bends Si₃O₁₀ groups"}, {"frequency_cm-1": 456, "symmetry": "Ag", "relative_intensity": null, "raman_active": true, "kinetic_energy": "O 78%, Si 18%", "motion": "stretches Y–O"}, {"frequency_cm-1": 463, "symmetry": "Bg", "relative_intensity": null, "raman_active": true, "kinetic_energy": "O 71%, Si 23%", "motion": "bends Si₂O₇ groups"}, {"frequency_cm-1": 465, "symmetry": "Ag", "relative_intensity": null, "raman_active": true, "kinetic_energy": "O 68%, Si 26%", "motion": "bends Si₂O₇ groups"}, {"frequency_cm-1": 466, "symmetry": "Au (∥ b)", "relative_intensity": 4, "raman_active": false, "kinetic_energy": "O 74%, Si 23%", "motion": "bends Si₂O₇ groups"}, {"frequency_cm-1": 467, "symmetry": "Bu (⊥ b)", "relative_intensity": 1, "raman_active": false, "kinetic_energy": "O 69%, Si 28%", "motion": "bends Si₃O₁₀ groups"}, {"frequency_cm-1": 475, "symmetry": "Au (∥ b)", "relative_intensity": 31, "raman_active": false, "kinetic_energy": "O 66%, Si 30%", "motion": "stretches Y–O"}, {"frequency_cm-1": 479, "symmetry": "Bg", "relative_intensity": null, "raman_active": true, "kinetic_energy": "O 63%, Si 34%", "motion": "bends Si₂O₇ groups"}, {"frequency_cm-1": 482, "symmetry": "Ag", "relative_intensity": null, "raman_active": true, "kinetic_energy": "O 64%, Si 32%", "motion": "bends Si₃O₁₀ groups"}, {"frequency_cm-1": 489, "symmetry": "Ag", "relative_intensity": null, "raman_active": true, "kinetic_energy": "O 78%, Si 21%", "motion": "bends Si₃O₁₀ groups"}, {"frequency_cm-1": 489, "symmetry": "Bu (⊥ b)", "relative_intensity": 20, "raman_active": false, "kinetic_energy": "O 71%, Si 27%", "motion": "bends Si₃O₁₀ groups"}, {"frequency_cm-1": 494, "symmetry": "Au (∥ b)", "relative_intensity": 0, "raman_active": false, "kinetic_energy": "O 81%, Si 18%", "motion": "bends Si₃O₁₀ groups"}, {"frequency_cm-1": 498, "symmetry": "Bg", "relative_intensity": null, "raman_active": true, "kinetic_energy": "O 82%, Si 17%", "motion": "bends Si₃O₁₀ groups"}, {"frequency_cm-1": 502, "symmetry": "Bu (⊥ b)", "relative_intensity": 0, "raman_active": false, "kinetic_energy": "O 70%, Si 26%", "motion": "bends Si₂O₇ groups"}, {"frequency_cm-1": 515, "symmetry": "Au (∥ b)", "relative_intensity": 6, "raman_active": false, "kinetic_energy": "O 69%, Si 28%", "motion": "bends Si₃O₁₀ groups"}, {"frequency_cm-1": 520, "symmetry": "Bg", "relative_intensity": null, "raman_active": true, "kinetic_energy": "O 74%, Si 24%", "motion": "bends Si₂O₇ groups"}, {"frequency_cm-1": 522, "symmetry": "Ag", "relative_intensity": null, "raman_active": true, "kinetic_energy": "O 74%, Si 23%", "motion": "bends Si₂O₇ groups"}, {"frequency_cm-1": 529, "symmetry": "Au (∥ b)", "relative_intensity": 0, "raman_active": false, "kinetic_energy": "O 83%", "motion": "bends Si₃O₁₀ groups"}, {"frequency_cm-1": 530, "symmetry": "Bu (⊥ b)", "relative_intensity": 20, "raman_active": false, "kinetic_energy": "O 79%, Si 18%", "motion": "bends Si₃O₁₀ groups"}, {"frequency_cm-1": 533, "symmetry": "Ag", "relative_intensity": null, "raman_active": true, "kinetic_energy": "O 76%, Si 23%", "motion": "bends Si₃O₁₀ groups"}, {"frequency_cm-1": 534, "symmetry": "Bg", "relative_intensity": null, "raman_active": true, "kinetic_energy": "O 77%, Si 21%", "motion": "bends Si₃O₁₀ groups"}, {"frequency_cm-1": 545, "symmetry": "Bu (⊥ b)", "relative_intensity": 2, "raman_active": false, "kinetic_energy": "O 80%, Si 18%", "motion": "stretches Y–O"}, {"frequency_cm-1": 547, "symmetry": "Au (∥ b)", "relative_intensity": 4, "raman_active": false, "kinetic_energy": "O 76%, Si 21%", "motion": "bends Si₂O₇ groups"}, {"frequency_cm-1": 552, "symmetry": "Bu (⊥ b)", "relative_intensity": 2, "raman_active": false, "kinetic_energy": "O 77%, Si 21%", "motion": "bends Si₃O₁₀ groups"}, {"frequency_cm-1": 556, "symmetry": "Ag", "relative_intensity": null, "raman_active": true, "kinetic_energy": "O 76%, Si 22%", "motion": "bends Si₃O₁₀ groups"}, {"frequency_cm-1": 558, "symmetry": "Au (∥ b)", "relative_intensity": 3, "raman_active": false, "kinetic_energy": "O 87%", "motion": "stretches Y–O"}, {"frequency_cm-1": 561, "symmetry": "Bu (⊥ b)", "relative_intensity": 20, "raman_active": false, "kinetic_energy": "O 82%", "motion": "bends Si₂O₇ groups"}, {"frequency_cm-1": 562, "symmetry": "Bg", "relative_intensity": null, "raman_active": true, "kinetic_energy": "O 83%", "motion": "bends Si₃O₁₀ groups"}, {"frequency_cm-1": 641, "symmetry": "Ag", "relative_intensity": null, "raman_active": true, "kinetic_energy": "O 54%, Si 46%", "motion": "stretches Si–O symmetrically"}, {"frequency_cm-1": 644, "symmetry": "Bu (⊥ b)", "relative_intensity": 13, "raman_active": false, "kinetic_energy": "O 56%, Si 44%", "motion": "stretches Si–O symmetrically"}, {"frequency_cm-1": 660, "symmetry": "Bg", "relative_intensity": null, "raman_active": true, "kinetic_energy": "Si 61%, O 39%", "motion": "stretches Si–O symmetrically"}, {"frequency_cm-1": 663, "symmetry": "Ag", "relative_intensity": null, "raman_active": true, "kinetic_energy": "Si 60%, O 40%", "motion": "stretches Si–O symmetrically"}, {"frequency_cm-1": 693, "symmetry": "Au (∥ b)", "relative_intensity": 2, "raman_active": false, "kinetic_energy": "Si 60%, O 40%", "motion": "stretches Si–O"}, {"frequency_cm-1": 695, "symmetry": "Bg", "relative_intensity": null, "raman_active": true, "kinetic_energy": "Si 60%, O 40%", "motion": "stretches Si–O"}, {"frequency_cm-1": 850, "symmetry": "Au (∥ b)", "relative_intensity": 20, "raman_active": false, "kinetic_energy": "O 80%, Si 20%", "motion": "stretches Si–O"}, {"frequency_cm-1": 856, "symmetry": "Bu (⊥ b)", "relative_intensity": 47, "raman_active": false, "kinetic_energy": "O 81%, Si 19%", "motion": "stretches Si–O"}, {"frequency_cm-1": 861, "symmetry": "Bu (⊥ b)", "relative_intensity": 4, "raman_active": false, "kinetic_energy": "O 87%", "motion": "stretches Si–O symmetrically"}, {"frequency_cm-1": 862, "symmetry": "Ag", "relative_intensity": null, "raman_active": true, "kinetic_energy": "O 80%, Si 20%", "motion": "stretches Si–O"}, {"frequency_cm-1": 863, "symmetry": "Au (∥ b)", "relative_intensity": 12, "raman_active": false, "kinetic_energy": "O 83%, Si 16%", "motion": "stretches Si–O"}, {"frequency_cm-1": 869, "symmetry": "Bg", "relative_intensity": null, "raman_active": true, "kinetic_energy": "O 68%, Si 32%", "motion": "stretches Si–O"}, {"frequency_cm-1": 883, "symmetry": "Ag", "relative_intensity": null, "raman_active": true, "kinetic_energy": "O 67%, Si 33%", "motion": "stretches Si–O"}, {"frequency_cm-1": 893, "symmetry": "Bg", "relative_intensity": null, "raman_active": true, "kinetic_energy": "O 75%, Si 25%", "motion": "stretches Si–O"}, {"frequency_cm-1": 893, "symmetry": "Bu (⊥ b)", "relative_intensity": 100, "raman_active": false, "kinetic_energy": "O 63%, Si 37%", "motion": "stretches Si–O antisymmetrically"}, {"frequency_cm-1": 894, "symmetry": "Au (∥ b)", "relative_intensity": 3, "raman_active": false, "kinetic_energy": "O 63%, Si 37%", "motion": "stretches Si–O antisymmetrically"}, {"frequency_cm-1": 919, "symmetry": "Ag", "relative_intensity": null, "raman_active": true, "kinetic_energy": "O 59%, Si 41%", "motion": "stretches Si–O antisymmetrically"}, {"frequency_cm-1": 922, "symmetry": "Au (∥ b)", "relative_intensity": 9, "raman_active": false, "kinetic_energy": "O 60%, Si 40%", "motion": "stretches Si–O antisymmetrically"}, {"frequency_cm-1": 922, "symmetry": "Bu (⊥ b)", "relative_intensity": 11, "raman_active": false, "kinetic_energy": "O 57%, Si 43%", "motion": "stretches Si–O antisymmetrically"}, {"frequency_cm-1": 923, "symmetry": "Bg", "relative_intensity": null, "raman_active": true, "kinetic_energy": "O 60%, Si 40%", "motion": "stretches Si–O antisymmetrically"}, {"frequency_cm-1": 926, "symmetry": "Ag", "relative_intensity": null, "raman_active": true, "kinetic_energy": "O 57%, Si 43%", "motion": "stretches Si–O antisymmetrically"}, {"frequency_cm-1": 928, "symmetry": "Bu (⊥ b)", "relative_intensity": 27, "raman_active": false, "kinetic_energy": "O 59%, Si 41%", "motion": "stretches Si–O antisymmetrically"}, {"frequency_cm-1": 940, "symmetry": "Bu (⊥ b)", "relative_intensity": 2, "raman_active": false, "kinetic_energy": "O 64%, Si 36%", "motion": "stretches Si–O"}, {"frequency_cm-1": 941, "symmetry": "Ag", "relative_intensity": null, "raman_active": true, "kinetic_energy": "O 70%, Si 29%", "motion": "stretches Si–O"}, {"frequency_cm-1": 943, "symmetry": "Bg", "relative_intensity": null, "raman_active": true, "kinetic_energy": "O 70%, Si 30%", "motion": "stretches Si–O"}, {"frequency_cm-1": 950, "symmetry": "Au (∥ b)", "relative_intensity": 0, "raman_active": false, "kinetic_energy": "O 59%, Si 41%", "motion": "stretches Si–O antisymmetrically"}, {"frequency_cm-1": 953, "symmetry": "Ag", "relative_intensity": null, "raman_active": true, "kinetic_energy": "O 71%, Si 29%", "motion": "stretches Si–O"}, {"frequency_cm-1": 959, "symmetry": "Bg", "relative_intensity": null, "raman_active": true, "kinetic_energy": "O 62%, Si 38%", "motion": "stretches Si–O antisymmetrically"}, {"frequency_cm-1": 964, "symmetry": "Ag", "relative_intensity": null, "raman_active": true, "kinetic_energy": "O 63%, Si 37%", "motion": "stretches Si–O"}, {"frequency_cm-1": 965, "symmetry": "Bu (⊥ b)", "relative_intensity": 10, "raman_active": false, "kinetic_energy": "O 63%, Si 36%", "motion": "stretches Si–O"}, {"frequency_cm-1": 965, "symmetry": "Au (∥ b)", "relative_intensity": 55, "raman_active": false, "kinetic_energy": "O 61%, Si 39%", "motion": "stretches Si–O antisymmetrically"}, {"frequency_cm-1": 979, "symmetry": "Bg", "relative_intensity": null, "raman_active": true, "kinetic_energy": "O 74%, Si 26%", "motion": "stretches Si–O antisymmetrically"}, {"frequency_cm-1": 980, "symmetry": "Au (∥ b)", "relative_intensity": 6, "raman_active": false, "kinetic_energy": "O 76%, Si 23%", "motion": "stretches Si–O antisymmetrically"}, {"frequency_cm-1": 983, "symmetry": "Bu (⊥ b)", "relative_intensity": 50, "raman_active": false, "kinetic_energy": "O 81%, Si 19%", "motion": "stretches Si–O"}, {"frequency_cm-1": 985, "symmetry": "Ag", "relative_intensity": null, "raman_active": true, "kinetic_energy": "O 81%, Si 19%", "motion": "stretches Si–O"}, {"frequency_cm-1": 1021, "symmetry": "Bu (⊥ b)", "relative_intensity": 20, "raman_active": false, "kinetic_energy": "O 69%, Si 31%", "motion": "stretches Si–O antisymmetrically"}, {"frequency_cm-1": 1037, "symmetry": "Ag", "relative_intensity": null, "raman_active": true, "kinetic_energy": "O 61%, Si 39%", "motion": "stretches Si–O antisymmetrically"}, {"frequency_cm-1": 1041, "symmetry": "Bg", "relative_intensity": null, "raman_active": true, "kinetic_energy": "O 61%, Si 38%", "motion": "stretches Si–O antisymmetrically"}, {"frequency_cm-1": 1107, "symmetry": "Au (∥ b)", "relative_intensity": 19, "raman_active": false, "kinetic_energy": "O 84%, Si 16%", "motion": "stretches Si–O antisymmetrically"}, {"frequency_cm-1": 1133, "symmetry": "Bu (⊥ b)", "relative_intensity": 3, "raman_active": false, "kinetic_energy": "O 78%, Si 22%", "motion": "stretches Si–O antisymmetrically"}]}, "structure": {"cell": {"a": 5.542, "b": 19.794, "c": 6.881, "beta": 106.65}, "sites": [["Ba", "2e", 0.2433, 0.25, 0.3107], ["Y", "4f", 0.3011, 0.0389, 0.6182], ["Y", "4f", 0.3523, 0.6584, 0.0185], ["Si", "2e", 0.0644, 0.25, 0.7807], ["Si", "4f", 0.1968, 0.0608, 0.0956], ["Si", "4f", 0.2284, 0.6358, 0.4927], ["O", "2a", 0, 0, 0], ["O", "2e", 0.3559, 0.25, 0.9186], ["O", "2e", 0.8665, 0.25, 0.9142], ["O", "4f", 0.0184, 0.1837, 0.6304], ["O", "4f", 0.0437, 0.1284, 0.1151], ["O", "4f", 0.1031, 0.5635, 0.5188], ["O", "4f", 0.3624, 0.6735, 0.703], ["O", "4f", 0.3696, 0.0732, 0.9412], ["O", "4f", 0.3741, 0.0342, 0.3131], ["O", "4f", 0.4194, 0.6295, 0.3516]], "relaxed_in": "r²SCAN", "starting_structure": "a calculated one from the Materials Project"}, "ground_state": {"method": "r²SCAN", "program": "dft", "energy_above_hull_meV_per_atom": 0, "magnetic_order": "none"}, "notes_on_the_results": {"notes": ["The Born charges, as means over directions and each element's atoms, are 2.69 for Ba, 3.72 for Y, 3.36 for Si and −2.02 for O. A line's dipole needn't follow from the mean Born charges, since their principal values run from −3.36 to −1.24 for O."]}, "run_times": {"this_property": ["r²SCAN DFPT Γ-point phonons, permittivity and Born charges with their ground state (54 atoms, 12 k-points, further k-points of its own for the field's response): 5.2 min on 16 vCPUs (AMD EPYC)."]}}